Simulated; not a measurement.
{"material": "amorphous Si₈₂Mg₁₈ oxynitride with 14% N", "family": "silicate glasses and oxynitrides", "design": {"base": "Si", "second": "Mg", "second_percent": 18, "third": null, "third_percent": 0, "fourth": null, "fourth_percent": 0, "nitrogen": 14}, "nominal_atomic_percent": {"Mg": 6.66, "N": 8.82, "O": 54.16, "Si": 30.36}, "method": "One cell of this glass, which learned potentials quenched from the melt and DFT then relaxed. One cell's values scatter about the glass's. Springs kept the hot anions from pairing. So fast a quench leaves more disorder than a real glass has, and the composition may really crystallise or unmix. VASP then calculated the cells in r²SCAN+rVV10 at one k-point, without spin. A cell counts as relaxed if no force is over 0.15 eV/Å. A learned potential proposes how the ions follow a strain or a field, and directions in which it slides are pinned. That can leave one cell's modulus a fifth too high. The moduli are Voigt's averages, an upper bound. Neighbours are counted within 1.32 times the cation's usual distance to its three nearest anions, and their means are over the cations. The mean bond length averages each kind of bond's median. The formation energy is from the elements' crystals and molecules, whose runs had their own cutoff and k-meshes, with no correction. The electrons' responses are plain r²SCAN's. The spectrum is of independent electrons on a finer mesh, with the empty bands raised by HSE06's shift. Tauc's line is fitted where α is 30,000 to 200,000 per cm, and no gap is given where it ends well below the cells' lowest transitions. The index is at 633 nm, from ε∞ in a finite field, with that spectrum's dispersion.", "check_against_measurements": {"summary": "Against measurements on dense films and bulk glasses of oxides and oxynitrides, this method's mean error, and its root-mean-square error in a change, were: density 1% low and 5% (45 cases); Young's modulus 18% low and 21% (29 cases); index 1% high and 3% (34 cases); dielectric constant κ 3% low and 37% (76 cases); Tauc gap 13% low and 23% (31 cases, and 1 with no value). Over amorphous materials of all sorts, they were 1% high and 2% for 50 bond lengths, and 1% high and 13% for 53 coordination numbers. No formation energy or thermal conductivity was compared.", "properties": {"density": {"bar": "met", "least_change_taken_as_resolved": "12%"}, "Young's modulus": {"bar": "missed, with an error in a change of 21% (23% among films), against a bar of 11% and 64% for predicting no change", "least_change_taken_as_resolved": "26%"}, "refractive index": {"bar": "missed, with an error in a change of 4.1% among films, against a bar of 3.5% and 19% for predicting no change", "least_change_taken_as_resolved": "7%"}, "dielectric constant κ": {"bar": "missed, with an error in a change of 37% (45% among films), against a bar of 15% and 90% for predicting no change", "least_change_taken_as_resolved": "45%"}, "Tauc gap": {"bar": "missed, with an error in a change of 23%, against a bar of 9% and 39% for predicting no change", "least_change_taken_as_resolved": "26%"}, "mean bond length": {"bar": "missed, with an error in a change of 2.7% among films, against a bar of 2% and 22% for predicting no change", "least_change_taken_as_resolved": "4%"}, "mean coordination number": {"bar": "missed, with an error in a change of 13% (15% among films), against a bar of 10% and 69% for predicting no change", "least_change_taken_as_resolved": "17%"}}}, "atoms_in_the_cell": {"Mg": 7, "N": 8, "O": 53, "Si": 29}, "density_g_per_cm3": 2.556, "youngs_modulus_gpa": 91.52, "mean_coordination": 4.139, "mean_bond_length_angstrom": 1.736, "formation_energy_ev_per_atom": -2.67, "bulk_modulus_gpa": 63.692, "shear_modulus_gpa": 36.303, "failures": [], "structure_from_the_learned_potential": {"cubic_cell_side_angstrom": 10.833, "positions_angstrom": {"Mg": [[8.977, 6.784, 0.097], [4.872, 5.082, 5.611], [7.038, 6.344, 8.732], [2.529, 3.581, 6.723], [1.102, 8.799, 5.692], [10.578, 7.547, 2.608], [0.132, 3.331, 8.101]], "N": [[1.196, 0.036, 5.638], [3.138, 8.073, 10.337], [0.31, 2.9, 6.028], [1.588, 8.041, 1.479], [5.709, 2.889, 1.886], [7.34, 2.686, 8.42], [5.504, 6.73, 9.973], [4.273, 7.808, 7.715]], "O": [[8.374, 5.1, 9.56], [3.503, 2.134, 0.109], [9.771, 5.423, 5.707], [10.17, 1.247, 3.941], [9.787, 1.111, 1.193], [1.054, 1.541, 10.52], [5.75, 8.765, 5.43], [3.688, 10.121, 6.622], [10.703, 3.501, 1.107], [0.162, 10.052, 2.516], [7.899, 1.01, 6.462], [3.227, 0.79, 8.866], [5.579, 9.316, 9.442], [1.492, 7.487, 7.424], [5.264, 0.253, 2.355], [4.383, 2.026, 3.954], [7.976, 7.989, 9.558], [10.016, 5.893, 1.662], [3.474, 10.403, 4.188], [8.619, 3.237, 5.154], [4.142, 8.766, 2.187], [8.364, 3.922, 2.459], [1.839, 2.018, 3.993], [6.188, 3.026, 5.982], [10.625, 7.724, 4.656], [5.774, 6.3, 4.504], [0.273, 7.386, 9.707], [8.438, 10.398, 2.83], [4.625, 2.956, 8.013], [3.367, 1.626, 6.334], [6.887, 8.329, 3.058], [0.904, 9.772, 10.677], [9.067, 8.188, 1.53], [7.76, 10.69, 9.018], [1.967, 3.009, 8.626], [9.755, 2.69, 9.638], [6.168, 5.115, 7.439], [3.235, 5.39, 6.995], [4.081, 6.365, 1.492], [3.111, 7.825, 5.58], [3.118, 3.569, 2.241], [10.64, 4.191, 3.643], [9.848, 7.473, 7.223], [5.666, 0.644, 7.678], [3.262, 4.12, 4.897], [0.199, 5.215, 8.191], [7.154, 9.663, 0.639], [6.973, 1.556, 3.974], [2.6, 10.744, 1.751], [4.538, 4.372, 0.015], [7.66, 3.047, 0.204], [8.044, 7.466, 5.282], [6.619, 5.372, 1.184]], "Si": [[7.162, 9.363, 9.868], [4.611, 7.993, 9.38], [4.395, 8.717, 6.272], [5.657, 1.668, 3.055], [7.845, 9.114, 2.003], [7.075, 3.832, 1.488], [3.899, 10.286, 2.64], [3.314, 7.746, 1.244], [5.204, 5.79, 0.432], [2.434, 1.936, 9.735], [7.465, 2.173, 5.383], [0.606, 1.513, 4.984], [4.188, 3.217, 1.068], [3.103, 3.022, 3.77], [10.075, 3.933, 5.154], [7.234, 0.975, 7.968], [6.104, 3.536, 7.564], [9.92, 4.4, 2.211], [6.591, 7.641, 4.514], [0.174, 6.762, 8.151], [1.322, 9.82, 1.43], [1.436, 8.226, 10.494], [9.535, 7.016, 5.659], [2.865, 0.234, 5.558], [4.234, 1.362, 7.738], [10.522, 2.183, 0.225], [9.809, 0.36, 2.641], [2.989, 6.924, 7.021], [8.257, 3.491, 9.624]]}}, "structure_relaxed_by_dft": {"cubic_cell_side_angstrom": 10.81, "positions_angstrom": {"Mg": [[8.98, 6.782, 0.09], [4.846, 5.072, 5.609], [7.024, 6.335, 8.714], [2.514, 3.57, 6.707], [1.088, 8.787, 5.686], [10.561, 7.518, 2.613], [0.132, 3.313, 8.085]], "N": [[1.19, 0.033, 5.626], [3.119, 8.059, 10.307], [0.317, 2.896, 6.024], [1.574, 8.028, 1.474], [5.703, 2.891, 1.888], [7.336, 2.685, 8.4], [5.496, 6.741, 9.968], [4.274, 7.787, 7.689]], "O": [[8.364, 5.099, 9.539], [3.528, 2.108, 0.096], [9.745, 5.419, 5.705], [10.13, 1.261, 3.943], [9.747, 1.106, 1.191], [1.069, 1.528, 10.525], [5.74, 8.755, 5.404], [3.703, 10.122, 6.605], [10.695, 3.484, 1.116], [0.165, 10.05, 2.528], [7.902, 1.003, 6.443], [3.21, 0.762, 8.837], [5.571, 9.313, 9.411], [1.483, 7.477, 7.425], [5.262, 0.247, 2.346], [4.366, 2.014, 3.937], [7.965, 7.974, 9.532], [9.996, 5.882, 1.651], [3.463, 10.368, 4.173], [8.602, 3.246, 5.156], [4.133, 8.735, 2.181], [8.357, 3.912, 2.469], [1.828, 2.003, 3.982], [6.172, 3.012, 5.973], [10.606, 7.711, 4.646], [5.75, 6.28, 4.494], [0.25, 7.361, 9.697], [8.409, 10.373, 2.842], [4.614, 2.938, 8.004], [3.352, 1.632, 6.312], [6.86, 8.299, 3.031], [0.87, 9.755, 10.654], [9.067, 8.185, 1.525], [7.767, 10.67, 8.997], [1.962, 2.993, 8.615], [9.743, 2.678, 9.622], [6.144, 5.108, 7.432], [3.213, 5.376, 6.982], [4.045, 6.331, 1.486], [3.088, 7.823, 5.568], [3.104, 3.546, 2.218], [10.635, 4.195, 3.646], [9.818, 7.468, 7.212], [5.667, 0.643, 7.653], [3.247, 4.112, 4.881], [0.199, 5.195, 8.175], [7.139, 9.655, 0.636], [6.967, 1.555, 3.962], [2.6, 10.722, 1.728], [4.548, 4.361, 0.0], [7.656, 3.049, 0.209], [8.021, 7.454, 5.258], [6.61, 5.372, 1.194]], "Si": [[7.154, 9.351, 9.843], [4.6, 7.991, 9.357], [4.388, 8.706, 6.253], [5.651, 1.663, 3.047], [7.83, 9.096, 1.997], [7.068, 3.832, 1.495], [3.895, 10.261, 2.625], [3.298, 7.722, 1.239], [5.196, 5.785, 0.435], [2.438, 1.915, 9.718], [7.458, 2.171, 5.37], [0.596, 1.507, 4.986], [4.192, 3.207, 1.054], [3.086, 3.01, 3.754], [10.064, 3.931, 5.155], [7.234, 0.974, 7.95], [6.087, 3.526, 7.554], [9.911, 4.392, 2.214], [6.571, 7.622, 4.489], [0.161, 6.744, 8.138], [1.308, 9.81, 1.43], [1.418, 8.21, 10.472], [9.508, 7.01, 5.647], [2.854, 0.236, 5.536], [4.222, 1.342, 7.711], [10.506, 2.169, 0.232], [9.775, 0.367, 2.648], [2.977, 6.912, 7.011], [8.249, 3.488, 9.605]]}}, "run_times": ["melt and quench on the learned potential PET-MAD-S 1.6 (with VASP's single points, to correct its pressure), 6 runs (95 to 105 atoms): 6,697 to 7,212 s each on 4 vCPUs (AMD EPYC).", "r²SCAN+rVV10 relaxation in VASP, 6 runs (95 to 105 atoms): 218 to 471 s each on 16 vCPUs (AMD EPYC, Intel Xeon).", "r²SCAN response to a field in VASP, 4 runs (95 to 103 atoms): 877 to 2,992 s each on 16 vCPUs (AMD EPYC).", "r²SCAN response to a field in VASP (again, by damped steps, as the Born charges had missed their sum rule) (97 atoms): 1,327 s on 16 vCPUs (AMD EPYC).", "r²SCAN+rVV10 force constants in VASP, 4 runs (95 to 103 atoms): 429 to 968 s each on 16 vCPUs (AMD EPYC, Intel Xeon).", "r²SCAN+rVV10 elastic constants in VASP, 6 runs (95 to 105 atoms): 635 to 1,050 s each on 16 vCPUs (AMD EPYC, Intel Xeon).", "HSE06 levels in VASP, 4 runs (95 to 103 atoms): 118 to 178 s each on 16 vCPUs (AMD EPYC).", "r²SCAN optical spectrum in VASP, 4 runs (95 to 103 atoms): 334 to 599 s each on 16 vCPUs (AMD EPYC, Intel Xeon)."]}